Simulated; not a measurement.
{"formula": "TiSi", "space_group": "Pnma", "property": "a structure, formation energy and energy above competing phases from up to four learned potentials", "method": {"name": "a look by learned potentials, starting from the crystal as relaxed in r²SCAN", "program": "UPET 0.3.1; MACE 0.3.16; ASE 3.30", "run_in": "the learned potential PET-MAD", "as_run": ["Learned potentials relaxed the crystal again, with its symmetry kept, so the structure and all values here come from their relaxations and not from DFT's. They give no moments and no gap. This is PET-MAD's structure."], "in_general": "Up to four learned potentials, and not DFT, relax the crystal, its elements and its likeliest competing phases: PET-MAD 1.6 and PET-OMATPES, which learned r²SCAN, and PET-OMat and MACE-MPA-0, which learned PBE. The first that suits it gives the values. None has dispersion or tells magnetic orders apart. For nine in ten dense, nonmagnetic crystals, volume was within 1% of r²SCAN's, and energy above competing phases within 25 meV per atom. ASE relaxes each structure, and our own scripts compare their energies. A gas is taken as a solid, with a fixed correction to r²SCAN's gas in the potentials that learned that functional."}, "notes": ["potential | learned from | space group | volume (Å³ per atom) | formation energy (eV per atom) | height above the lowest mixture (meV per atom)", "Fixed settings of the potentials' relaxations of a crystal and its competing phases, unless a run says otherwise: BFGS moves the atoms and the cell together, in steps of up to 0.15 Å, until the forces are under 0.003 eV/Å or ten energies in a row lie within 0.04 meV per atom. It stops after 300 steps, or fewer in a cell of over 20 atoms, and has then settled only if its energy moved by under 2 meV per atom in the last fifth of those steps."], "structure": {"cell": {"a": 6.508, "b": 3.631, "c": 4.99}, "sites": [["Ti", "4c", 0.1759, 0.25, 0.1284], ["Si", "4c", 0.044, 0.25, 0.6448]], "relaxed_in": "r²SCAN", "starting_structure": "a calculated one from the Materials Project"}, "values": {"volume_in_a_learned_potential_at_its_own_relaxed_structure_in_Å³_per_atom": 14.82, "formation_energy_in_a_learned_potential_at_its_own_relaxed_structures_in_eV_per_atom": -0.801, "energy_above_competing_phases_in_a_learned_potential_at_its_own_relaxed_structures_in_meV_per_atom": -34}, "notes_on_the_results": {"notes": ["Learned potentials relaxed the crystal again, with its symmetry kept, so the structure and all values here come from their relaxations and not from DFT's. They give no moments and no gap. This is PET-MAD's structure.", "Relaxed TiSi: space group Pnma, 8 atoms in the primitive cell, 14.82 Å³ per atom, 4.25 g/cm³", "{\"group\": \"Pnma\", \"cell\": {\"a\": 6.614, \"b\": 3.598, \"c\": 4.983}, \"sites\": [[\"Ti\", \"4c\", 0.1774, 0.25, 0.1281], [\"Si\", \"4c\", 0.0446, 0.25, 0.6453]]}", "Neighbours: Ti has 7 Si at 2.56 to 2.78 Å and 6 Ti at 3.22 Å. Si has 2 Si at 2.38 Å and 7 Ti at 2.56 to 2.78 Å.", "PET-MAD | r²SCAN | Pnma | 14.82 | −0.801 | −34", "PET-OMATPES | r²SCAN | Pnma | 14.76 | −0.785 | −28", "PET-OMat | PBE | Pnma | 14.95 | −0.769 | −38", "MACE-MPA-0 | PBE | Pnma | 14.72 | −0.767 | −28", "Each potential's energies are on its own scale. It relaxed the elements too, and the listed phases that were likeliest to compete: 5 compounds of other formulas. In PET-MAD the energy above these competing phases is −34 meV per atom, which is the height above the mixture.", "In PET-MAD, PET-OMATPES and PET-OMat, the lowest mixture is 75% Ti₅Si₄ (from the Materials Project, space group P4_12_12) and 25% TiSi₂ (from the Materials Project, space group Cmcm), by atoms. In MACE-MPA-0, it is 75% Ti₅Si₄ (structure by analogy, space group Pnma) and 25% TiSi₂ (from the Materials Project, space group Cmcm), by atoms.", "Relaxing the crystal took 14 steps in PET-MAD, 8 steps in PET-OMATPES (from PET-MAD's result), 11 steps in PET-OMat and 14 steps in MACE-MPA-0."]}, "run_times": {"this_calculation": ["The learned potentials MACE-MPA-0, PET-MAD, PET-OMat and PET-OMATPES, relaxation in each, 10 runs: from 16 s (8 atoms) to 43 s (36 atoms) on 4 vCPUs, summing to 4.6 min."]}}